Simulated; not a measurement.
{"formula": "DyMnB4", "space_group": "Pbam", "property": "Bader charges", "method": {"name": "r²SCAN, with Bader's analysis of the density", "program": "our DFT code", "known_error": "In our tests on ten compounds of lanthanides with 4f in the core, our DFT code's charge on the lanthanide was 0.03 to 0.08 e higher than VASP's, and no other element's differed by more."}, "notes": ["Sites are numbered by element in the order of the structure's list, and are given only where an element's atoms differ by 0.05 e or more.", "A Bader charge is not an oxidation state: in a salt it's usually smaller, and in an alloy it also counts how the atoms share the space.", "Our own script averages the atoms' charges, and gives any maximum of the density on a bond between two like atoms of a non-metal or metalloid to those atoms.", "Electrons between the atoms, as in an electride, count as an atom's unless the density has a maximum there.", "The remaining notes are on the crystal's structure and ground state.", "Dy is calculated as trivalent, with its 4f electrons held in the core, so their moment and levels are left out. Its PAW file is pslibrary's, regenerated with an added f projector that was set by agreement with VASP.", "r²SCAN can give a metal moments that are too large, or that the real one lacks, and can choose the wrong order."], "structure": {"cell": {"a": 5.936, "b": 11.504, "c": 3.4}, "sites": [["Dy", "4g", 0.127, 0.1507, 0], ["Mn", "4g", 0.1328, 0.4138, 0], ["B", "4h", 0.0236, 0.691, 0.5], ["B", "4h", 0.1123, 0.5466, 0.5], ["B", "4h", 0.1373, 0.9677, 0.5], ["B", "4h", 0.2157, 0.8149, 0.5]], "relaxed_in": "r²SCAN", "starting_structure": "a calculated one from the Materials Project"}, "values": {"mean_charges_e": {"Dy": 1.66, "Mn": 0.71, "B": -0.59}, "charges_of_unlike_sites_e": {"B1": -0.59, "B2": -0.62, "B3": -0.56, "B4": -0.6}, "mean_basin_volumes_Å3": {"Dy": 13.3, "Mn": 9.6, "B": 8.8}}, "ground_state": {"method": "r²SCAN", "program": "our DFT code", "energy_above_hull_meV_per_atom": 0, "magnetic_order_without_4f_moments": "antiferromagnetic"}, "run_times": {"this_property": ["Our DFT code, r²SCAN single point with Bader charges (48 atoms, 240 k-points, spin-polarised): 2.2 min on 16 vCPUs (AMD EPYC)."]}}